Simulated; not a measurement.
{"formula": "Zn4P6ON12", "space_group": "I-43m", "property": "point defect", "of": {"defect": "Al on Zn's site"}, "method": {"name": "r²SCAN supercell at one k-point, searched from several starting structures in PBEsol, relaxed in VASP, given its energies by single points in our DFT code, corrected for its size, and set against HSE06's band edges", "program": "VASP 6.6.1 for the supercells' structures, with our DFT code for their energies, our DFT code for the band edges and the permittivity, and pydefect 0.10.1 for the correction", "known_error": "Twenty donors' levels were 0.15 eV from measured ones on average, but the seven deeper than 0.1 eV were 0.4 off and the worst 1.4; formation energies were 0.5 eV off for Schottky and Frenkel pairs, nearly all in halides, and a like calculation of neutral oxygen vacancies was 0.8 eV off. All those tests but the oxygen vacancies' had VASP's energies for the supercells, and not our DFT code's. The cells weren't relaxed again in our DFT code, which would usually change the energies only slightly. A capture's relaxation and emission peak are more sensitive to that."}, "notes": ["Charges from +1 to −1 were calculated, in a supercell of 92 atoms whose images lie 11.3 Å apart. There, at one mean-value k-point, away from Γ, VASP relaxed twelve defect structures with PBEsol, and then, with r²SCAN, the best at each charge that the defect held. A relaxation stops, often at its first step in the second functional, once it is predicted to gain under 4 meV more in the first or 8 meV in the second, and that gain is counted. One that runs out of steps may have up to 50 meV left. The size correction (after Kumagai and Oba) uses a static permittivity of 8.6.", "The remaining notes are on the crystal's structure and ground state.", "The gap in r²SCAN is typically 20 to 30% too narrow, by our tests."], "caution": "Some of these results are doubtful; see the notes after them.", "values": {"host_band_gap_eV": 4.64, "stable_charges": [1, 0, -1], "transition_levels": [{"charges": "+1/0", "above_valence_band_eV": 3.74, "below_conduction_band_eV": 0.89}, {"charges": "0/-1", "above_valence_band_eV": 3.76, "below_conduction_band_eV": 0.87}], "formation_energy_with_fermi_level_at_valence_band_top_eV": {"+1": -0.92, "0": 2.82, "-1": 6.59}, "formation_energy_with_fermi_level_in_mid_gap_eV": 1.4, "growth_for_these_energies": {"chemical_potentials_from_elements_at_0_K_eV": {"Al": -3.73, "Zn": -0.29}, "in_equilibrium_with": ["solid Zn₂PN₃ from the Materials Project", "solid Zn₃(PO₄)₂ from the Materials Project", "solid ZnP₂ from the Materials Project", "solid AlPO₄ from the Materials Project"]}, "unpaired_electrons": {"+1": 0, "0": 1, "-1": 0}, "capture_of_a_carrier": {"charge_before": 0, "captures": "hole", "zero_phonon_line_eV": 3.74, "relaxation_energy_eV": null, "mean_phonon_energy_meV": null, "huang_rhys_factor": null, "classical_barrier_to_nonradiative_capture_eV": null, "emission_peak_if_radiative_eV": null, "emission_width_at_300_K_eV": null}}, "structure": {"cell": {"a": 8.023}, "sites": [["Zn", "8c", 0.1483, 0.1483, 0.1483], ["P", "12d", 0.25, 0.5, 0], ["O", "2a", 0, 0, 0], ["N", "24g", 0.1374, 0.1374, 0.4015]], "relaxed_in": "r²SCAN", "starting_structure": "a calculated one from the Materials Project"}, "ground_state": {"method": "r²SCAN", "program": "our DFT code", "energy_above_hull_meV_per_atom": 0, "magnetic_order": "none"}, "notes_on_the_results": {"notes": ["Aligned by the mean electrostatic potential, HSE06's valence-band top lies 0.68 eV below r²SCAN's, and its conduction-band bottom 0.44 eV above r²SCAN's, whose gap is 3.53 eV with the supercell's settings. Unless it is said below, a deep level stays put while those edges move, so its depth changes by that edge's shift.", "The formation energies and levels are from single points in our DFT code with r²SCAN, at the same k-point, on the structures that VASP relaxed: the perfect cell's and the defect's at charges of +1, 0 and −1. The elements' energies are our DFT code's too, as the chemical potentials are. The structures, the spins, the orbitals that decide which states count and the relaxation that follows a capture are VASP's. So are r²SCAN's own gap and band edges above, and the energy by which the perfect crystal traps a carrier, which therefore compares only roughly with the energies here.", "At a charge of +1, it has 1 O at 1.86 Å and 3 N at 1.92 Å, where Zn had 3 N at 2.03 Å and 1 O at 2.06 Å. At a charge of 0, with one unpaired electron and 66% of the atoms' spin on three Zn and one O, it has 1 O at 1.79 Å and 3 N at 1.91 Å, where Zn had 3 N at 2.03 Å and 1 O at 2.06 Å. At a charge of −1, it has 1 O at 1.71 Å and 3 N at 1.88 to 1.94 Å, where Zn had 3 N at 2.03 Å and 1 O at 2.06 Å, and lies 0.3 Å off the site, and one O atom has moved 1.1 Å off its site.", "By these energies the crystal can't form from N₂ and O₂ at 1000 K and 1 bar (−1.03 eV for N and −1.10 eV for O), so the growth that needs the least of those gases is taken, whether or not it is the best.", "At a charge of 0 the defect can capture a hole from the valence-band top, which frees 3.74 eV. The energy that the atoms then give to phonons is too sensitive to the small forces that were left on the initial structure, so it isn't given, and nor is what follows from it. Any error in HSE06's gap passes into these energies. The hole is taken from its band's edge, though by this method it first traps itself in this crystal, by perhaps 0.27 eV, which would lower the zero-phonon line by as much.", "With the Fermi level less than 0.92 eV above the valence-band top its energy is below zero, so it would form until it had pushed the Fermi level back.", "The charge 0 is stable by only 0.01 eV, which is within this method's error, so it may not be stable at all. Only the nearest neighbours are listed, so longer bonds may be left out. HSE06 often makes so wide a gap too narrow, by a few tenths of an eV or, in the widest, by over 2 eV, so levels may lie further from one edge or both than is given, and one just inside the true gap may be missed. The edges' error also passes into the formation energies of charged states, and of those with a shallow or localised carrier."]}, "run_times": {"this_property": ["Our DFT code, r²SCAN single point, 5 runs: from 6 s (23 atoms, 32 k-points) to 54 s (92 atoms, 1 k-point, spin-polarised) on 4 vCPUs (Intel Xeon), summing to 2.5 min.", "Our DFT code, HSE06 single point with band energies (23 atoms, 3×3×3 k-mesh, bands at 4 k-points): 37 s on 16 vCPUs (AMD EPYC).", "Our DFT code, r²SCAN single point with band energies (23 atoms, 5×5×5 k-mesh, bands at 4 k-points): 12 s on 4 vCPUs (Intel Xeon 6975P-C).", "Our DFT code, r²SCAN DFPT Γ-point phonons, permittivity and Born charges with their ground state (23 atoms, 32 k-points, further k-points of its own for the field's response): 49 s on 16 vCPUs (AMD EPYC).", "pydefect, finite-size charge corrections, 13 runs: 2 to 3 s each on 4 vCPUs (Intel Xeon), summing to 27 s.", "Its runs, timed or not, include those on the perfect crystal, and any on an element, but not those behind its hull of competing phases."]}}